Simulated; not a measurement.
{"formula": "SrAl2Ge2", "space_group": "I4/mmm", "property": "optical response and colour of a metal", "method": {"name": "r²SCAN", "program": "dft", "known_error": "In our tests on 21 metals, its reflectance near 633 nm missed the measured one by 4 percentage points in the median, but by 19 to 28 in copper, TiN and AuAl₂, and in an earlier test by 38 in VN."}, "notes": ["The spectrum is that of independent particles, without local fields or spin–orbit coupling. The free electrons' damping isn't calculated, but taken as 0.1 eV. The transitions between bands are smeared by 0.1 eV, and their lifetimes, which would smooth peaks and dips, are left out.", "A reflectance is a flat surface's at normal incidence, and the colour is that of its mirror reflection in daylight. They and ε are means over polarisations. The film is free-standing and has that mean ε, and the sunlight is AM1.5G. The sphere is far smaller than the wavelength, and a value for a range is a mean over photon energy.", "The lowest plasmon is taken as the first energy at which ε₁ rises through zero with an ε₂ under 2, or under 5 if that zero is sharp. The strongest peak of energy loss can lie far higher. Over 8 eV ε₁ often grazes zero, so the plasmon can be many eV wide, and another zero could have counted. Its energy hasn't been tested against measurement."], "values": {"unscreened_plasma_energy_of_free_electrons_eV": 2.54, "least_unscreened_plasma_energy_over_polarisations_eV": 2.47, "polarisation_of_plasmon_and_onset": "none, as they are those of the mean ε", "lowest_plasmon_eV": 13.78, "interband_onset_eV": null, "reflectance_percent": {"450 nm": 53, "550 nm": 49, "633 nm": 45, "650 nm": 44}, "permittivity_at_633_nm": {"ε1": 22, "ε2": 12}, "interband_ε2": {"0.5 eV": 7.0, "0.75 eV": 3.5, "1 eV": 4.4, "1.25 eV": 6.0, "1.5 eV": 7.5, "2 eV": 13, "3 eV": 30, "5 eV": 8.9}, "colour_CIELAB": {"L*": 75, "a*": -1, "b*": -5, "C*": 5}, "sunlight_absorbed_by_an_opaque_piece_percent": 56, "daylight_through_a_10_nm_film_percent": 22, "width_of_hyperbolic_range_eV": 0.0, "absorption_of_a_small_sphere_in_water_um2_per_um3": {"400 to 700 nm": 5.3, "700 to 1350 nm": 2.2}, "mean_interband_ε2_from_800_to_2500_nm": 5.3}, "structure": {"cell": {"a": 4.094, "c": 13.345}, "sites": [["Sr", "2a", 0, 0, 0], ["Al", "4d", 0, 0.5, 0.25], ["Ge", "4e", 0, 0, 0.3673]], "relaxed_in": "r²SCAN", "starting_structure": "a calculated one from the Alexandria database"}, "ground_state": {"method": "r²SCAN", "program": "dft", "energy_above_hull_meV_per_atom": 78, "magnetic_order": "none"}, "notes_on_the_results": {"notes": ["The free electrons' plasma energy is 2.54 eV (2.6 across c and 2.5 along c). The mean ε₁ first rises through zero at 0.60 eV, but with an ε₂ of 7.9 that is too damped to count as a plasmon. The lowest zero that is sharp, or has little loss, is the plasmon at 13.78 eV.", "Up to 8 eV, the mean ε₂ of the transitions between bands has a local peak of 30 at 3.1 eV. It is already over 1 at 0.3 eV, the lowest energy that is looked at, so no onset is given. A clear window, in which it stays under 1 just above the plasmon, is looked for only where the plasmon lies under 5 eV.", "At 633 nm, by axis, ε is 18 + 7.2i across c and 30 + 23i along c. Depending on the polarisation, it reflects 41% across c and 54% along c, a contrast of 13 points.", "Between 0.5 and 5 eV, a small sphere of it in water absorbs with its most prominent peak at 0.64 eV, where its cross-section for each volume is 5.4 μm² per μm³ and ε is −0.71 + 8.6i for the polarisation that absorbs most. By 5 eV that cross-section has risen further, to 37. The sphere's plasmon needs ε₁ near −3.5 and a small ε₂.", "From 3.06 eV to 3.51 eV, ε₁ is negative for one polarisation and positive for another, and that is the widest of several such stretches. But to count as hyperbolic it has to be larger in size than ε₂ in both, and no such range is 0.05 eV wide. Within that stretch it comes nearest at 3.20 eV, where ε is 10 + 32i across c and −3.2 + 21i along c.", "The remaining notes are on the crystal's structure and ground state.", "The crystal lies 78 meV per atom above another structure of this formula, one from the Materials Project in space group P-3m1."]}, "run_times": {"this_property": ["r²SCAN single point with independent-particle optics (5 atoms, 512 k-points, 62 bands, k·p interpolation between the k-points): 18 s on 4 vCPUs (AMD EPYC)."]}}